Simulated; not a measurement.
{"formula": "DyPt2Si", "space_group": "Pnma", "property": "plasma frequency and Fermi velocity", "method": {"name": "r²SCAN", "program": "Our DFT code and BoltzTraP2 26.3.1", "known_error": "In our tests on 28 metals, its plasma frequencies missed the measured ones by 13% in the median and were mostly too high, most of all in the magnets Fe and FeSn, at 1.7 and 2.6 times the measured."}, "notes": ["BoltzTraP2 interpolated the bands from 140 irreducible k-points. The sums over the Fermi surface are at 300 K, without spin–orbit coupling. The plasma frequency is Drude's, unscreened. All electrons are taken to have one mean free path λ, which isn't calculated. Correlations that make electrons heavier are left out.", "The remaining notes are on the crystal's structure and ground state.", "Dy is calculated as trivalent, with its 4f electrons held in the core, so their moment and levels are left out. Its PAW file is pslibrary's, regenerated with an added f projector that was set by agreement with VASP.", "The ground state's values with spin–orbit coupling are our DFT code's without it, plus the changes that VASP finds in r²SCAN, since our DFT code can't add it with our PAW files that hold 4f electrons in the core."], "values": {"plasma_frequency_eV": 2.77, "rms_fermi_velocity_1e5_m_per_s": 3.72, "resistivity_times_mean_free_path_1e-16_ohm_m2": 25.5, "lowest_plasma_frequency_eV": 2.31, "highest_plasma_frequency_eV": 3.01, "resistivity_times_mean_free_path_along_best_axis_1e-16_ohm_m2": 21.8, "resistivity_times_mean_free_path_along_worst_axis_1e-16_ohm_m2": 36.2}, "structure": {"cell": {"a": 7.288, "b": 6.917, "c": 5.509}, "sites": [["Dy", "4c", 0.0264, 0.25, 0.1378], ["Pt", "8d", 0.1808, 0.0509, 0.5908], ["Si", "4c", 0.3786, 0.25, 0.8627]], "relaxed_in": "r²SCAN", "starting_structure": "a calculated one from the Materials Project"}, "ground_state": {"method": "r²SCAN", "program": "our DFT code", "energy_above_hull_meV_per_atom": 0, "magnetic_order_without_4f_moments": "none"}, "notes_on_the_results": {"notes": ["The plasma frequency is 3.01 eV along b, 2.94 along c and 2.31 along a, with a root mean square of 2.77. On their own k-mesh, these sums have 0.37 states per eV and atom at the Fermi level.", "The resistivity times λ is 21.8 × 10⁻¹⁶ Ω m² along c, 22.7 along b and 36.2 along a, with a harmonic mean of 25.5."]}, "run_times": {"this_property": ["Our DFT code, r²SCAN single point with band energies, 3 runs (16 atoms, 160 k-points): from 23 s (bands at 60 k-points) to 27 s (bands at 140 k-points) on 16 vCPUs (AMD EPYC), summing to 73 s.", "BoltzTraP2, band interpolation and Boltzmann transport, 2 runs (16 atoms, 7 bands): 2 s (60 irreducible k-points) and 2 s (140 irreducible k-points) on 4 vCPUs (AMD EPYC).", "Together these used 20 vCPU-minutes."]}}